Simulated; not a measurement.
{"formula": "BaSr2O3", "space_group": "Immm", "property": "relaxed structure and formation energy", "method": {"name": "r²SCAN", "program": "dft", "known_error": "On oxides and halides in our tests, it missed measured formation enthalpies by 0.07 eV per atom and volumes by 1% on average. Its competing phases and elements may have used any of our builds. Put on one zero, their energies agreed within 0.13 meV per atom in nine of ten, but about one magnetic run in fifty ended in another state."}, "notes": ["A learned potential took the relaxation's first steps, and DFT finished it. No distortion of lower symmetry was looked for, except any that an order of spins or orbitals brings, so the crystal may be unstable against one.", "The hull is built from a list of measured and predicted phases of these elements, in the same method. Most of those were relaxed by a learned potential and then loosely by DFT, which in a few left the potential's cell as it was.", "A label such as O1 counts that element's sites, in the structure's order.", "The formation energy is relative to bcc Ba, fcc Sr (ferromagnetic in r²SCAN, unlike the real metal; the moments lower that metal by about 8 meV per Sr atom) and O₂ molecules.", "The gap in r²SCAN is typically 20 to 30% too narrow, by our tests."], "caution": "Some of these results are doubtful; see the notes after them.", "values": {"formation_energy_eV_per_atom": -2.879, "energy_above_hull_meV_per_atom": 25, "cohesive_energy_eV_per_atom": 5.24, "band_gap_eV": 2.94, "gap_is_direct": false, "least_direct_gap_eV": 2.97, "density_g_per_cm3": 5.38, "volume_Å3_per_atom": 18.54, "magnetic_order": "none", "dimensions_of_bonding": 3, "is_polar": false, "nearest_neighbours_Å": {"Sr–O": 2.54, "Ba–O": 2.65}, "neighbours": {"Ba": "6 O (2 at 2.65 and 4 at 2.74 Å) [BaO₆ octahedron, angles 86 to 94°]", "Sr": "6 O (2 at 2.54, 2 at 2.65 and 2 at 2.66 Å) [SrO₆ octahedron]", "O1": "2 Ba at 2.65 Å and 4 Sr at 2.66 Å", "O2": "4 Sr (2 at 2.54 and 2 at 2.65 Å) and 2 Ba at 2.74 Å"}, "shortest_distances_of_other_pairs_Å": {"Sr–Sr": 3.72, "Ba–Ba": 3.73, "Ba–Sr": 3.74}, "lowest_mixture_of_other_formulas": [{"formula": "SrO", "space_group": "Fm-3m", "share_of_atoms": 0.667, "formation_energy_eV_per_atom": -2.976, "structure_is_from": "the Materials Project"}, {"formula": "BaO", "space_group": "Fm-3m", "share_of_atoms": 0.333, "formation_energy_eV_per_atom": -2.759, "structure_is_from": "the Materials Project"}], "energy_above_that_mixture_meV_per_atom": 25}, "structure": {"cell": {"a": 3.726, "b": 5.301, "c": 11.267}, "sites": [["Ba", "2a", 0, 0, 0], ["Sr", "4i", 0, 0, 0.3316], ["O", "2d", 0.5, 0, 0.5], ["O", "4j", 0.5, 0, 0.1783]], "relaxed_in": "r²SCAN", "before_relaxation": {"source": "a calculated one from the Alexandria database", "space_group": "Immm", "cell": {"a": 3.765, "b": 5.367, "c": 11.371}, "sites": [["Ba", "2a", 0, 0, 0], ["Sr", "4i", 0, 0, 0.3313], ["O", "2d", 0.5, 0, 0.5], ["O", "4j", 0.5, 0, 0.1785]]}}, "notes_on_the_results": {"notes": ["Through its 6 O, Ba shares edges with 2 Ba and 10 Sr, and corners with 2 Ba (Ba–O–Ba 180°) and 4 Sr. Through its 6 O, Sr shares edges with 5 Ba and 7 Sr, and corners with 2 Ba and 4 Sr (Sr–O–Sr 175 to 180°).", "Another structure of this formula, one from OQMD in space group P-3m1, lies 4 meV per atom below the crystal, which counts as a tie, and has nearly the same volume.", "No moments survive from a start with parallel spins.", "The band gap is indirect, from the zone-boundary point k = (0.5, 0, 0.5) to the zone-boundary point k = (0, 0, 1). The least direct gap lies at the zone-boundary point k = (0, 0, 1). Here k is in the reciprocal axes of the conventional cell."]}, "run_times": {"relaxation_and_ground_state": ["The learned potential PET-MAD, first guess at the structure, which DFT may not use (6 atoms): 14 s on 4 vCPUs (AMD EPYC).", "r²SCAN single point, 2 runs (6 atoms): 7 s (320 k-points) and 8 s (72 k-points, spin-polarised) on 4 vCPUs (AMD EPYC).", "r²SCAN relaxation (6 atoms, 72 k-points, 4 steps): 8 s on 4 vCPUs (AMD EPYC).", "r²SCAN single point with band energies, 2 runs (6 atoms, 72 k-points): 6 s (bands at 16 k-points) and 10 s (bands at 109 k-points) on 4 vCPUs (AMD EPYC).", "Together these used 3.5 vCPU-minutes."]}}